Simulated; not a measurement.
{"formula": "W2O3(PO4)2", "space_group": "Pnnm", "property": "spin–orbit splittings at the band edges", "method": {"name": "r²SCAN with spin–orbit coupling", "program": "dft", "known_error": "In our tests on 11 semiconductors with no atom heavier than tellurium, r²SCAN's split-off energies were typically 5% under the measured ones (in Carrier and Wei, arXiv:cond-mat/0403409), while its gaps are usually too narrow, and its spin splittings have had only one test against measurement (Sakano et al., arXiv:1205.3005)."}, "notes": ["The bands, and so the gap, were made self-consistent with spin–orbit coupling, with no atom moved.", "The crystal has an inversion, which with time reversal keeps every level twofold, so no band's spins are split.", "Coordinates of k are in the reciprocal axes of the conventional cell.", "The remaining notes are on the crystal's structure and ground state.", "The gap in r²SCAN is typically 20 to 30% too narrow, by our tests."], "caution": "The crystal's structure or ground state is in some doubt; see the notes after the results.", "values": {"r²SCAN_gap_without_the_coupling_eV": 2.81, "r²SCAN_gap_with_the_coupling_eV": 2.78, "valence_top_at": "zone-boundary point k = (0.5, 0, 0.5)", "conduction_bottom_at": "zone-boundary point k = (0, 0.5, 0.5)", "valence_spin_splitting_meV": 0, "valence_spin_splitting_coefficient_α_eV_Å": 0, "conduction_spin_splitting_meV": 0, "conduction_spin_splitting_coefficient_α_eV_Å": 0}, "structure": {"cell": {"a": 7.652, "b": 7.824, "c": 6.345}, "sites": [["W", "4g", 0.1821, 0.1598, 0], ["P", "4g", 0.3846, 0.7459, 0], ["O", "2a", 0, 0, 0], ["O", "4g", 0.061, 0.3398, 0], ["O", "4g", 0.3314, 0.9299, 0], ["O", "4g", 0.4136, 0.2708, 0], ["O", "8h", 0.1877, 0.1468, 0.3079]], "relaxed_in": "r²SCAN", "starting_structure": "a calculated one from the Materials Project"}, "ground_state": {"method": "r²SCAN", "program": "dft", "energy_above_hull_meV_per_atom": 14, "magnetic_order": "none"}, "notes_on_the_results": {"notes": ["Without the coupling, neither edge is a threefold level that lies clear of the other bands, so no split-off energy is given.", "The remaining notes are on the crystal's structure and ground state.", "The crystal lies 14 meV per atom above another structure of this formula, one from the Materials Project in space group Pnma."]}, "run_times": {"this_property": ["r²SCAN+SOC single point with band energies (30 atoms, 36 k-points, with a search for the band edges over many further k-points): 24 s on 16 vCPUs (AMD EPYC)."]}}